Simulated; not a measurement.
{"formula": "V4Cr3Fe2", "space_group": "P-3m1", "property": "relaxed structure and formation energy", "method": {"name": "r²SCAN", "program": "dft", "known_error": "On magnetic metals in our tests, it missed measured formation enthalpies by 0.08 eV per atom and volumes by 2% on average. Its competing phases and elements may have used any of our builds. Put on one zero, their energies agreed within 0.13 meV per atom in nine of ten, but about one magnetic run in fifty ended in another state."}, "notes": ["A learned potential took the relaxation's first steps, and DFT finished it. No distortion of lower symmetry was looked for, except any that an order of spins or orbitals brings, so the crystal may be unstable against one.", "The hull is built from a list of measured and predicted phases of these elements, in the same method. Most of those were relaxed by a learned potential and then loosely by DFT, which in a few left the potential's cell as it was.", "In our tests the cohesive energies of 22 transition metals missed by 0.4 eV per atom on average, and a compound carries its elements' errors in proportion.", "The states at the Fermi level are averaged over about 0.1 eV.", "A label such as V1 counts that element's sites, in the structure's order.", "The formation energy is relative to bcc V, antiferromagnetic bcc Cr and ferromagnetic bcc Fe.", "Our list of phases has no other structure of this formula, so none was compared.", "r²SCAN puts the magnetic metals Cr, Fe and Co too low in energy beside many of their compounds, so one that has been made can seem unstable, most of all where that element is among its competing phases. In our tests, the formation energies of CoSb, Co₂P, Zr₂Co, HfCo₂, FeGe, FeSi and Cr₃Si lay about 0.1 to 0.2 eV per atom above measured ones, but those of Pt's alloys with Cr or Fe (CrPt₃, FePt, FePt₃ and Fe₃Pt) lay about as far below.", "r²SCAN can give a metal moments that are too large, or that the real one lacks, and can choose the wrong order."], "structure": {"cell": {"a": 4.156, "c": 7.664}, "sites": [["V", "2c", 0, 0, 0.3315], ["V", "2d", "1/3", "2/3", 0.1089], ["Cr", "1a", 0, 0, 0], ["Cr", "2d", "1/3", "2/3", 0.4417], ["Fe", "2d", "1/3", "2/3", 0.779]], "relaxed_in": "r²SCAN", "before_relaxation": {"source": "a calculated one from the Alexandria database", "space_group": "P-3m1", "cell": {"a": 4.068, "c": 7.506}, "sites": [["V", "2c", 0, 0, 0.3305], ["V", "2d", "1/3", "2/3", 0.1089], ["Cr", "1a", 0, 0, 0], ["Cr", "2d", "1/3", "2/3", 0.4469], ["Fe", "2d", "1/3", "2/3", 0.778]]}}, "values": {"formation_energy_eV_per_atom": -0.017, "energy_above_hull_meV_per_atom": 46, "cohesive_energy_eV_per_atom": 4.29, "band_gap_eV": 0.0, "states_at_fermi_level_per_eV_per_atom": 0.71, "unenhanced_sommerfeld_coefficient_mJ_per_K2_per_mol_of_atoms": 1.68, "density_g_per_cm3": 6.83, "volume_Å3_per_atom": 12.74, "magnetic_order": "antiferromagnetic", "kind_of_order_is_decided_in_this_method": true, "net_moment_μB_per_formula_unit": 0.0, "dimensions_of_bonding": 3, "is_polar": false, "nearest_neighbours_Å": {"V–Fe": 2.53, "V–Cr": 2.54}, "neighbours": {"V1": "7 Cr (4 at 2.54 and 3 at 2.96 Å), 3 Fe at 2.54 Å and 4 V (1 at 2.58 and 3 at 2.94 Å)", "V2": "4 Fe (1 at 2.53 and 3 at 2.55 Å), 4 Cr (3 at 2.54 and 1 at 2.55 Å) and 6 V (3 at 2.92 and 3 at 2.94 Å)", "Cr1": "8 V at 2.54 Å and 6 Fe at 2.94 Å", "Cr2": "7 V (3 at 2.54, 1 at 2.55 and 3 at 2.96 Å), 3 Cr at 2.56 Å and 4 Fe (1 at 2.59 and 3 at 2.94 Å)", "Fe": "7 V (1 at 2.53, 3 at 2.54 and 3 at 2.55 Å) and 7 Cr (1 at 2.59 and 6 at 2.94 Å)"}, "lowest_mixture_of_other_formulas": [{"formula": "V3Cr2Fe", "space_group": "P4/mmm", "share_of_atoms": 0.8, "formation_energy_eV_per_atom": -0.057, "structure_is_from": "Alexandria"}, {"formula": "VFe2", "space_group": "I4/mmm", "share_of_atoms": 0.133, "formation_energy_eV_per_atom": -0.127, "structure_is_by_analogy": true}, {"formula": "Cr", "share_of_atoms": 0.067}], "energy_above_that_mixture_meV_per_atom": 46}, "run_times": {"relaxation_and_ground_state": ["The learned potential PET-OMat, first guess at the structure, which DFT may not use (9 atoms): 8 s on 4 vCPUs (Intel Xeon).", "r²SCAN single point, 3 runs (9 atoms, spin-polarised): from 22 s (108 k-points) to 66 s (405 k-points, light settings) on 4 vCPUs (AMD EPYC), summing to 2.2 min.", "r²SCAN relaxation, 5 runs (spin-polarised): from 17 s to 21 s (both of those: 18 atoms, 225 k-points, 7 steps) on 16 vCPUs (AMD EPYC), summing to 94 s.", "r²SCAN single point, 70 runs (9 atoms, light settings): from 7 s (450 k-points) to 36 s (450 k-points, spin-polarised) on 4 vCPUs (AMD EPYC), summing to 22 min.", "r²SCAN single point, 17 runs (spin-polarised): from 7 s (18 atoms, 225 k-points, light settings) to 22 s (18 atoms, 250 k-points, light settings) on 16 vCPUs (AMD EPYC), summing to 4.0 min.", "r²SCAN single point with band energies (18 atoms, 576 k-points, bands at 146 k-points, spin-polarised): 48 s on 16 vCPUs (Intel Xeon).", "Together these used 3.3 vCPU-hours."]}}